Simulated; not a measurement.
{"formula": "BiCu2F6", "space_group": "P-1", "property": "relaxed structure and formation energy", "method": {"name": "r²SCAN+U (U = 3 eV on Cu)", "program": "dft", "known_error": "On oxides, oxysalts and halides of mono- and divalent Cu in our tests, each left out of the fit of its elements' energies, it missed measured formation enthalpies by 0.02 eV per atom on average. Its competing phases and elements may have used any of our builds. Put on one zero, their energies agreed within 0.13 meV per atom in nine of ten, but about one magnetic run in fifty ended in another state."}, "notes": ["The values with spin–orbit coupling rest on a further run, with no atom moved and the spins started along c. All the others leave it out. In our tests on four compounds of Pb, formation energies lay 0.12 eV per atom below measured enthalpies on average without the coupling, and 0.03 below with it.", "The hull is built from a list of measured and predicted phases of these elements, in the same method. Most of those were relaxed by a learned potential and then loosely by DFT, which in a few left the potential's cell as it was.", "The energies of the metals with a U, and of O₂, F₂ and Cl₂, each have a shift that is fitted to measured formation enthalpies.", "A label such as Cu1 counts that element's sites, in the structure's order.", "The formation energy is relative to rhombohedral Bi, Cu's fitted energy and F₂'s fitted energy.", "Our list of phases has no other structure of this formula, so none was compared.", "In our tests on five chlorides and bromides, the gap in r²SCAN with a U was up to 1.5 eV too narrow. We have tested no fluoride, whose gap may be several eV too narrow.", "r²SCAN+U can choose the wrong magnetic order, or give one to a crystal that really has none.", "Where Cu is beyond divalent, the gap and the moments can be false: r²SCAN with a U gave both to LaCuO₃, whose films are paramagnetic metals (Wang et al., arXiv:2504.07369, 2025).", "With a U, an order of the d orbitals can distort a crystal far more than it really does."], "caution": "Some of these results are doubtful; see the notes after them.", "values": {"formation_energy_eV_per_atom": -2.033, "energy_above_hull_meV_per_atom": 74, "band_gap_eV": 0.39, "gap_is_direct": false, "least_direct_gap_eV": 0.42, "density_g_per_cm3": 6.22, "volume_Å3_per_atom": 13.35, "magnetic_order": "ferromagnetic", "kind_of_order_is_decided_in_this_method": false, "net_moment_μB_per_formula_unit": 1.0, "formation_energy_with_spin_orbit_eV_per_atom": -1.967, "band_gap_with_spin_orbit_eV": 0.38, "dimensions_of_bonding": 3, "is_polar": false, "nearest_neighbours_Å": {"Cu–F": 1.93, "Bi–F": 2.25}, "neighbours": {"Bi": "8 F at 2.25 to 2.54 Å [BiF₈ triangular dodecahedron]", "Cu1": "6 F (5 at 1.93 to 2.16 and 1 at 2.63 Å) [CuF₆ octahedron, uneven bonds, angles 73 to 102°]", "Cu2": "5 F (4 at 2.05 to 2.16 and 1 at 2.56 Å) [1 more F at 2.87 Å]", "F1, F5 and F6": "2 Cu at 1.93 to 2.16 Å and 1 Bi at 2.26 to 2.48 Å", "F2": "1 Cu at 2.13 Å and 2 Bi at 2.31 and 2.37 Å", "F3": "2 Cu at 1.93 and 2.56 Å and 1 Bi at 2.25 Å", "F4": "2 Cu at 1.98 and 2.63 Å and 2 Bi at 2.40 and 2.54 Å"}, "shortest_distances_of_other_pairs_Å": {"Cu–Cu": 3.38, "Bi–Cu": 3.52, "Bi–Bi": 3.84}, "lowest_mixture_of_other_formulas": [{"formula": "CuF2", "space_group": "P2_1/c", "share_of_atoms": 0.5, "formation_energy_eV_per_atom": -1.878, "structure_is_from": "the Materials Project"}, {"formula": "BiF3", "space_group": "Pnma", "share_of_atoms": 0.444, "formation_energy_eV_per_atom": -2.628, "structure_is_from": "the Materials Project"}, {"formula": "Cu", "share_of_atoms": 0.056}], "energy_above_that_mixture_meV_per_atom": 74}, "structure": {"cell": {"a": 5.427, "b": 6.723, "c": 7.831, "alpha": 67.55, "beta": 88.11, "gamma": 66.73}, "sites": [["Bi", "2i", 0.0257, 0.0157, 0.2504], ["Cu", "2i", 0.3397, 0.2906, 0.8606], ["Cu", "2i", 0.3548, 0.3444, 0.3651], ["F", "2i", 0.0017, 0.35, 0.7357], ["F", "2i", 0.1772, 0.098, 0.4763], ["F", "2i", 0.2094, 0.269, 0.096], ["F", "2i", 0.2858, 0.8901, 0.0077], ["F", "2i", 0.3188, 0.6442, 0.7709], ["F", "2i", 0.4879, 0.7413, 0.3534]], "relaxed_in": "r²SCAN+U (U = 3 eV on Cu)", "before_relaxation": {"source": "a calculated one from the Alexandria database", "space_group": "C2/m", "cell": {"a": 11.168, "b": 4.06, "c": 7.389, "beta": 127.14}, "sites": [["Bi", "2a", 0, 0, 0], ["Cu", "4i", 0.1803, 0, 0.6274], ["F", "4i", 0.0025, 0, 0.6898], ["F", "4i", 0.263, 0, 0.3407], ["F", "4i", 0.3659, 0, 0.9479]]}}, "notes_on_the_results": {"notes": ["A learned potential took the first steps in at least one of the crystal's relaxations, and DFT finished the one that gave this structure. No distortion of lower symmetry was looked for, except any that an order of spins or orbitals brings, so the crystal may be unstable against one.", "The crystal's relaxation began in space group C2/m with 9 atoms in the primitive cell, and didn't keep that symmetry.", "The lowest calculated mixture of competing phases rests on the fitted energy of Cu, with which that metal's compounds are usually off by 0.1 eV for each of its atoms, and seldom by over 0.3. Alloys and other metal-rich compounds of Cu are left out in r²SCAN+U, and one of them might lower the mixture.", "The magnetic order is undecided, since the orders that were compared may have ended in different structures or states.", "Occupations of the d shells' natural orbitals, out of 1 for each spin, with U = 3 eV on Cu: Cu2, majority 1.00 × 3, 0.99 × 2 and minority 1.00 × 2, 0.99, 0.97, 0.94; Cu1, majority 1.00 × 3, 0.99 × 2 and minority 1.00 × 3, 0.99, 0.28.", "The electrons with a U may settle in several states, and this is the lowest that a search found in this cell. The orbitals with a U have less symmetry than the starting structure, and the atoms were free to follow.", "The band gap is indirect, from the zone-boundary point k = (0.5, 0, −0.5) to the zone-boundary point k = (0, 0.5, 0). Both edges of the gap belong to the minority spin. The least direct gap within one spin lies at the zone-boundary point k = (0.5, 0, −0.5). Here k is in the reciprocal axes of the conventional cell.", "Spin–orbit coupling changes the gap by at most a third, and on average narrows the direct gaps by under a third of the least one, so the bands are taken not to be inverted by it."]}, "run_times": {"relaxation_and_ground_state": ["The learned potential PET-MAD, first guess at the structure, which DFT may not use (9 atoms): 9 s on 4 vCPUs (AMD EPYC).", "r²SCAN+U single point, 21 runs (9 atoms): from 12 s (80 k-points, spin-polarised) to 34 s (225 k-points, spin-polarised, light settings) on 4 vCPUs, summing to 7.9 min.", "r²SCAN+U single point, 47 runs (spin-polarised): from 10 s (18 atoms, 120 k-points, light settings) to 4.5 min (36 atoms, 100 k-points) on 16 vCPUs, summing to 28 min.", "r²SCAN+U search for the lowest filling of the orbitals, 5 runs (spin-polarised, light settings): from 10 s (9 atoms, 24 k-points) to 7.8 min (36 atoms, 6 k-points) on 4 vCPUs, summing to 13 min.", "r²SCAN+U search for the lowest filling of the orbitals (36 atoms, 6 k-points, spin-polarised, light settings): 20 s on 16 vCPUs (Intel Xeon).", "r²SCAN+U relaxation, 19 runs (spin-polarised): from 12 s (18 atoms, 72 k-points, 2 steps) to 4.9 min (36 atoms, 45 k-points, 36 steps) on 16 vCPUs, summing to 25 min.", "r²SCAN+U single point (36 atoms, 72 k-points, spin-polarised, light settings): 2.7 min on 16 vCPUs (AMD EPYC).", "r²SCAN+U single point with band energies, 3 runs (18 atoms, spin-polarised): from 18 s (60 k-points, bands at 17 k-points) to 2.0 min (180 k-points, bands at 247 k-points) on 16 vCPUs (Intel Xeon), summing to 2.9 min.", "r²SCAN+U+SOC single point with band energies, 2 runs (18 atoms, 60 k-points): 6.0 min (bands at 17 k-points) and 17 min (with a search for the band edges over many further k-points) on 16 vCPUs (Intel Xeon).", "Together these used 23 vCPU-hours."]}}